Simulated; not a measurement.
{"formula": "C12H18Au2CuN6", "space_group": "P2_1", "property": "effective masses", "method": {"name": "r²SCAN+rVV10 without spin–orbit coupling or phonons, as the bare bands' conductivity masses, averaged over each edge's carriers at 300 K", "program": "The DFT code and BoltzTraP2 26.3.1"}, "notes": ["A carrier's mass is the harmonic mean over directions.", "The distance to the next band is the least at one k-point, among the states within 0.1 eV of the edge.", "Spin–orbit coupling on its heavy atoms can change the masses markedly.", "The moments are held in their order, which a real crystal may have lost at 300 K. Another order, even of nearly the same energy, can halve or double a heavy mass.", "Values are capped at 50 mₑ. A heavier mass is only rough, and the interpolation's noise can make it far too light.", "Coordinates of k are in the reciprocal axes of the conventional cell.", "The remaining notes are on the crystal's structure and ground state.", "Without a U, the gap in r²SCAN+rVV10 of a compound with moments on an open d shell can be several times too narrow.", "r²SCAN+rVV10 can choose the wrong magnetic order, or give one to a crystal that really has none."], "caution": "Some of these results are doubtful; see the notes after them.", "structure": {"cell": {"a": 8.452, "b": 11.115, "c": 8.81, "beta": 100.93}, "sites": [["Cu", "2a", 0.0736, 0.0068, 0.176], ["Au", "2a", 0.4776, 0.5234, 0.1802], ["Au", "2a", 0.4989, 0.7701, 0.9696], ["C", "2a", 0.0588, 0.7319, 0.7239], ["C", "2a", 0.0489, 0.762, 0.3067], ["C", "2a", 0.1499, 0.4103, 0.641], ["C", "2a", 0.1961, 0.5402, 0.6824], ["C", "2a", 0.2472, 0.5284, 0.0845], ["C", "2a", 0.3009, 0.5909, 0.5746], ["C", "2a", 0.299, 0.017, 0.7011], ["C", "2a", 0.2954, 0.3306, 0.6358], ["C", "2a", 0.3227, 0.8489, 0.0503], ["C", "2a", 0.3229, 0.1905, 0.1055], ["C", "2a", 0.4073, 0.3847, 0.5369], ["C", "2a", 0.4519, 0.5134, 0.5868], ["N", "2a", 0.0422, 0.6039, 0.6827], ["N", "2a", 0.0514, 0.3661, 0.7524], ["N", "2a", 0.1113, 0.5295, 0.0279], ["N", "2a", 0.1745, 1.014, 0.6181], ["N", "2a", 0.222, 0.8978, 0.0988], ["N", "2a", 0.2181, 0.1396, 0.1451], ["H", "2a", 0.0295, 0.0926, 0.4241], ["H", "2a", 0.0224, 0.1924, 0.6502], ["H", "2a", 0.1324, 0.7803, 0.6551], ["H", "2a", 0.0695, 0.4111, 0.5277], ["H", "2a", 0.1017, 0.7234, 0.2146], ["H", "2a", 0.0601, 0.273, 0.2934], ["H", "2a", 0.1137, 0.7401, 0.8456], ["H", "2a", 0.1448, 0.7931, 0.3989], ["H", "2a", 0.1273, 0.3422, 0.8523], ["H", "2a", 0.234, 0.59, 0.4551], ["H", "2a", 0.2655, 0.5444, 0.8008], ["H", "2a", 0.2563, 0.2407, 0.5951], ["H", "2a", 0.3343, 0.684, 0.6056], ["H", "2a", 0.3486, 0.3835, 0.4145], ["H", "2a", 0.3628, 0.3195, 0.7548], ["H", "2a", 0.5329, 0.5523, 0.5172], ["H", "2a", 0.5172, 0.5134, 0.7066], ["H", "2a", 0.4846, 0.8289, 0.4533]], "relaxed_in": "r²SCAN+rVV10", "starting_structure": "a measured one from the Crystallography Open Database"}, "values": {"electron_mass_mₑ": "over 50", "electron_masses_by_direction_mₑ": {"at 6° from [10−1]": "over 50", "at 4° from [101]": "over 50", "along b": "over 50"}, "electron_density_of_states_mass_mₑ": 19, "effective_density_of_conduction_states_at_300_K_per_cm3": 2e+21, "conduction_bottom_at": "zone-boundary point k = (0.5, 0.5, −0.5)", "distance_to_the_next_conduction_band_of_its_spin_eV": 1.29, "hole_mass_mₑ": "over 50", "hole_masses_by_direction_mₑ": {"along b": 36, "at 19° from a": "over 50", "at 19° from the normal to the ab plane": "over 50"}, "hole_density_of_states_mass_mₑ": 19, "effective_density_of_valence_states_at_300_K_per_cm3": 2e+21, "valence_top_at": "near k = (0.31, 0.12, 0.24)", "distance_to_the_next_valence_band_of_its_spin_eV": 0.02}, "ground_state": {"method": "r²SCAN+rVV10", "program": "dft", "energy_above_hull_meV_per_atom": 219, "magnetic_order": "antiferromagnetic", "kind_of_order_is_decided_in_this_method": false}, "notes_on_the_results": {"notes": ["Electrons, whose edge lies at the zone-boundary point k = (0.5, 0.5, −0.5): 660 mₑ at 6° from [10−1], 1300 at 4° from [101] and 2400 along b, with a harmonic mean of 1100. Their density-of-states mass, with all bands and valleys, is 18.8 mₑ. At the edge's own wavevector, the next band of its spin lies 1.55 eV higher. Among the states within 0.1 eV of the edge, that vertical distance falls to about 1.29 eV.", "The valence band comes within 0.02 eV of its top at the zone-boundary point k = (0.5, 0.5, −0.5) too.", "Holes, whose edge lies at a point near k = (0.31, 0.12, 0.24): 35.5 mₑ along b, 290 at 19° from a and 830 at 19° from the normal to the ab plane, with a harmonic mean of 91. Their band comes within 0.02 eV of that edge at the zone-boundary point k = (0.5, 0.5, −0.5), where the gap counts as direct. Their density-of-states mass, with all bands and valleys, is 18.7 mₑ. At the edge's own wavevector, the next band of its spin lies 0.12 eV lower. Among the states within 0.1 eV of the edge, that vertical distance falls to about 0.02 eV.", "HSE06 puts the conduction bottom at zone-boundary point k = (0, 0, 0.5), so the electrons' masses may differ from these.", "HSE06 puts the valence top at zone-boundary point k = (0, 0, 0.5), so the holes' masses may differ from these.", "The gap of these bands, 1.72 eV, is well under HSE06's, 3.25, but HSE06 can overstate the gaps of such compounds, so either may be the nearer.", "The remaining notes are on the crystal's structure and ground state.", "Its volume ends 9% smaller and its cell's c ends 10% shorter than in the measured structure from which it began. The calculation leaves out thermal and zero-point expansion.", "The magnetic order is undecided, since the lowest states are too close to rank with confidence.", "The gap depends on the order: in r²SCAN+rVV10 and on the same k-points, another state, with a net moment of 1.0 μB per formula unit, has a gap that is 0.11 eV narrower."], "on_the_method": {"known_error": "We have no test on magnets or on bands as narrow as its electrons' and holes', whose masses depend strongly on the functional, and whose real carriers often hop as small polarons."}}, "run_times": {"this_property": ["r²SCAN+rVV10 single point with band energies, 8 runs (78 atoms, 60 k-points, spin-polarised): from 97 s (bands at 1 k-point) to 7.9 min (bands at 292 k-points) on 16 vCPUs (AMD EPYC), summing to 39 min.", "BoltzTraP2, band interpolation and Boltzmann transport (78 atoms, 8 bands, 561 irreducible k-points): 6 s on 4 vCPUs (AMD EPYC).", "Together these used 10 vCPU-hours."]}}